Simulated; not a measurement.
{"formula": "LaGa3(BO3)4", "space_group": "R32", "property": "Seebeck coefficient against doping and temperature", "of": {"carriers": "electrons"}, "method": {"name": "Boltzmann equation at a constant relaxation time, on HSE06's bands with spin–orbit coupling", "program": "The DFT code and BoltzTraP2 26.3.1", "known_error": "In our only tests with gaps over 1 eV in r²SCAN, on three oxides and TiCoSb, whose gaps reach 2.2 eV, it fell short of all 14 measured coefficients, typically by a third. Our tests had bands that were fitted to HSE06's levels at fewer k-points."}, "notes": ["Each mass is that of one parabolic band with as many electrons and the same conductivity or Seebeck coefficient.", "The values without an axis are for grains of all orientations side by side.", "While one sign of carrier conducts, the coefficient depends on how the relaxation time changes with energy, and not on its length. The second set of values has scattering in proportion to the density of states, which in doped crystals missed measurements by more, nearly always falling short, and sometimes had the wrong sign.", "The highest power factor is sought among the dopings of 10¹⁷ to 10²¹ per cm³ that give the coefficient the carriers' own sign, and leave the Fermi level within 0.5 eV of the gap.", "Doping only moves the Fermi level in the static crystal's bands, which is crude at 10²¹ per cm³. Phonon drag and polarons are left out, and whether the crystal can be so doped or so heated isn't calculated.", "The remaining notes are on the crystal's structure and ground state.", "The gap in r²SCAN is typically 20 to 30% too narrow, by our tests."], "values": {"net_doping_per_cm3": [1e+18, 1e+19, 1e+20, 1e+21], "seebeck_coefficient_microvolt_per_K": {"300 K": [-475, -287, -150, -47], "600 K": [-619, -423, -240, -86], "900 K": [-681, -483, -290, -113]}, "seebeck_coefficient_with_scattering_by_density_of_states_microvolt_per_K": {"300 K": [-378, -186, -43, -32], "600 K": [-502, -307, -136, -54], "900 K": [-583, -386, -202, -70]}, "seebeck_coefficient_by_axis_microvolt_per_K": {"a": {"300 K": [-479, -291, -155, -48], "600 K": [-624, -428, -244, -86], "900 K": [-684, -486, -292, -112]}, "c": {"300 K": [-460, -271, -132, -44], "600 K": [-596, -400, -218, -85], "900 K": [-667, -469, -278, -119]}}, "conductivity_over_relaxation_time_1e18_per_ohm_m_s": {"300 K": [0.042, 0.41, 3.6, 27], "600 K": [0.034, 0.34, 3.2, 26], "900 K": [0.029, 0.29, 2.9, 24]}, "conductivity_over_relaxation_time_by_axis_1e18_per_ohm_m_s": {"a": {"300 K": [0.049, 0.48, 4.3, 35], "600 K": [0.041, 0.41, 3.9, 34], "900 K": [0.037, 0.36, 3.6, 31]}, "c": {"300 K": [0.028, 0.28, 2.2, 12], "600 K": [0.019, 0.19, 1.7, 12], "900 K": [0.015, 0.15, 1.5, 11]}}, "fermi_level_above_the_conduction_band_bottom_eV": {"300 K": [-0.07, 0.0, 0.08, 0.25], "600 K": [-0.22, -0.1, 0.03, 0.24], "900 K": [-0.4, -0.22, -0.03, 0.22]}, "conductivity_mass_in_electron_masses": {"300 K": [0.67, 0.69, 0.78, 1.0], "600 K": [0.83, 0.84, 0.88, 1.1], "900 K": [0.96, 0.96, 0.98, 1.2]}, "seebeck_mass_in_electron_masses": {"300 K": [0.87, 0.92, 1.3, 1.6], "600 K": [1.3, 1.3, 1.4, 1.5], "900 K": [1.4, 1.4, 1.5, 1.4]}, "highest_power_factor_over_relaxation_time_1e10_W_per_m_K2_s": {"300 K": 9.5, "600 K": 24, "900 K": 35}, "doping_at_that_power_factor_per_cm3": {"300 K": 3e+20, "600 K": 4e+20, "900 K": 5e+20}, "seebeck_coefficient_at_that_power_factor_microvolt_per_K": {"300 K": -106, "600 K": -144, "900 K": -164}, "gap_of_these_bands_eV": 6.59}, "structure": {"cell": {"a": 9.532, "c": 7.557}, "sites": [["La", "3a", 0, 0, 0], ["Ga", "9d", 0.553, 0, 0], ["B", "3b", 0, 0, 0.5], ["B", "9e", 0.4433, 0, 0.5], ["O", "9e", 0.5891, 0, 0.5], ["O", "9e", 0.8544, 0, 0.5], ["O", "18f", 0.0289, 0.2179, 0.1903]], "relaxed_in": "r²SCAN", "starting_structure": "a calculated one from the Alexandria database"}, "ground_state": {"method": "r²SCAN", "program": "dft", "energy_above_hull_meV_per_atom": 12, "magnetic_order": "none"}, "notes_on_the_results": {"notes": ["HSE06's levels were calculated at every k-point. A rough fit to them, from r²SCAN's bands, served only to choose the first of those k-points.", "The bands have a gap of 6.59 eV. HSE06 places f bands only roughly, so these results would be unreliable if the narrow f bands of La lay near a band edge, which this calculation doesn't tell.", "Within 0.3 eV of their bottom, the conduction bands have minima at Γ (one valley) and at a point near k = (0, 0, 0.58) (2 valleys, 0.08 eV higher). Here k is in the reciprocal axes of the conventional cell. Valleys with a barrier of under 15 meV between them count as one. Where two bands cross, the interpolation can make the crossing look like a valley.", "The sums count the calculated bands' states within 1.2 eV of the band edges, with BoltzTraP2's limit on the Fermi function's argument (fd._FD_XMAX) set to 60. For the second set, our script finds the mean squared velocity at each energy in bins of 0.005 meV, on up to eight randomly shifted k-meshes.", "BoltzTraP2 interpolated the bands from 113 k-points that symmetry leaves distinct, and misses further points near the edges by about 1 meV. As a check, the sums were repeated with those further points in the interpolation, with other random shifts. That changes the given tables of Seebeck coefficients and conductivities by 1% or less, with a coefficient's size taken as at least 86 μV/K and at most 500."]}, "run_times": {"this_property": ["r²SCAN+SOC single point with band energies, 6 runs (20 atoms, 54 k-points): from 12 s (bands at 6 k-points) to 51 s (bands at 90 k-points) on 16 vCPUs, summing to 2.2 min.", "Gaussian-process model of a hybrid's correction to the bands, 5 runs: 1 to 3 s each on 4 vCPUs (AMD EPYC), summing to 11 s.", "HSE06+SOC single point with band energies, 4 runs (20 atoms, 3×3×3 k-mesh, light settings): from 3.3 min to 4.6 min (both of those: bands at 12 k-points) on 16 vCPUs (AMD EPYC), summing to 16 min.", "HSE06+SOC single point with band energies, 3 runs (20 atoms, 3×3×3 k-mesh, light settings): from 14 min (bands at 65 k-points) to 36 min (bands at 64 k-points) on 16 vCPUs (Intel Xeon), summing to 74 min.", "BoltzTraP2, band interpolation and Boltzmann transport, 2 runs (20 atoms, 24 bands): 49 s (113 irreducible k-points) and 51 s (153 irreducible k-points) on 4 vCPUs (AMD EPYC).", "BoltzTraP2, band interpolation and search for valleys (20 atoms, 24 bands, 113 irreducible k-points): 4 s on 4 vCPUs (AMD EPYC).", "Together these used 25 vCPU-hours."]}}